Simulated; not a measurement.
{"formula": "La2ScVS6", "space_group": "P2_1/c", "property": "electric field gradients and quadrupole couplings", "method": {"name": "r²SCAN", "program": "dft", "known_error": "In our tests on 74 crystals, none a known magnet or with a U, 83 quadrupole couplings lay typically 10% from the measured ones, but small ones can be far off, and in four salts with nearly degenerate d orbitals Fe's Mössbauer splittings were mostly 1.6 to 3 times too large."}, "notes": ["The gradients are for atoms at rest. Vzz is the tensor's principal value of largest size. A coupling is the size of eQVzz/h, for the isotope's tabulated quadrupole moment Q (Stone, IAEA, INDC(NDS)-0833, 2021). A site's number counts its element's sites in the structure's order.", "The gradients are those of the magnetic state, whose order, uneven filling of the orbitals or slight distortion can give a site a gradient or an asymmetry that the structure's symmetry forbids. Where it makes a site's atoms differ, the largest is given. An NQR line leaves out the hyperfine field of that order, which would split it.", "The remaining notes are on the crystal's structure and ground state.", "r²SCAN can choose the wrong magnetic order, or give one to a crystal that really has none."], "caution": "Some of these results are doubtful; see the notes after them.", "values": {"sites": {"La": {"Vzz_1e21_V_per_m2": -7.39, "asymmetry": 0.18, "isotope": "139La", "quadrupole_coupling_size_MHz": 36.8, "highest_NQR_line_MHz": 7.86}, "Sc": {"Vzz_1e21_V_per_m2": 1.51, "asymmetry": 0.39, "isotope": "45Sc", "quadrupole_coupling_size_MHz": 8.01, "highest_NQR_line_MHz": 1.69}, "V": {"Vzz_1e21_V_per_m2": 6.04, "asymmetry": 0.15, "Vzz_axis": "at 57° to its shortest bond (to S)", "isotope": "51V", "quadrupole_coupling_size_MHz": 7.59, "highest_NQR_line_MHz": 1.62}, "S1": {"Vzz_1e21_V_per_m2": 2.33, "asymmetry": 0.93, "isotope": "33S", "quadrupole_coupling_size_MHz": 3.91, "highest_NQR_line_MHz": 2.22}, "S2": {"Vzz_1e21_V_per_m2": -3.46, "asymmetry": 0.35, "isotope": "33S", "quadrupole_coupling_size_MHz": 5.8, "highest_NQR_line_MHz": 2.96}, "S3": {"Vzz_1e21_V_per_m2": -4.12, "asymmetry": 0.54, "isotope": "33S", "quadrupole_coupling_size_MHz": 6.91, "highest_NQR_line_MHz": 3.62}}}, "structure": {"cell": {"a": 6.491, "b": 7.108, "c": 11.44, "beta": 124.08}, "sites": [["La", "4e", 0.2832, 0.092, 0.7505], ["Sc", "2a", 0, 0, 0], ["V", "2d", 0.5, 0, 0.5], ["S", "4e", 0.1508, 0.0235, 0.2568], ["S", "4e", 0.242, 0.6866, 0.0525], ["S", "4e", 0.3746, 0.1957, 0.0526]], "relaxed_in": "r²SCAN", "starting_structure": "a calculated one from the Alexandria database"}, "ground_state": {"method": "r²SCAN", "program": "dft", "energy_above_hull_meV_per_atom": 14, "magnetic_order": "ferromagnetic"}, "notes_on_the_results": {"notes": ["Among the atoms of V, Vzz lies along 2 different directions.", "By Löwdin's projections, V's d orbitals hold 3.58 electrons, and dxy + dx²−y² − (dxz + dyz)/2 − dz² is +0.44, with z along the axis of Vzz. These counts move charge from anions to cations, so they compare only between sites with like neighbours, and to about 0.03 electron. A positive imbalance makes Vzz more positive, but uneven p orbitals, which aren't counted, often outweigh it.", "Where the asymmetry is near 1, Vzz's sign and axis say little.", "The remaining notes are on the crystal's structure and ground state.", "The gap depends on the magnetic order: on the k-points of the final runs in r²SCAN, an order with opposed spins at +1.4 meV per V has a gap about 0.3 eV wider than the given order's.", "Calculated moments can open a gap as narrow as this crystal's in one that is really a metal, as r²SCAN's do in TaSe₂, though a real gap may also be wider."]}, "run_times": {"this_property": ["r²SCAN single point with electric field gradients (20 atoms, 96 k-points, spin-polarised): 53 s on 16 vCPUs (AMD EPYC).", "r²SCAN single point (20 atoms, 96 k-points, spin-polarised): 63 s on 16 vCPUs (AMD EPYC).", "Together these used 31 vCPU-minutes."]}}